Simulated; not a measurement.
{"formula": "Ca3Zn2Sn7", "space_group": "P2/m", "property": "optical response and colour of a metal", "method": {"name": "r²SCAN", "program": "dft", "known_error": "In our tests on 21 metals, its reflectance near 633 nm missed the measured one by 4 percentage points in the median, but by 19 to 28 in copper, TiN and AuAl₂, and in an earlier test by 38 in VN."}, "notes": ["The spectrum is that of independent particles, without local fields or spin–orbit coupling. The free electrons' damping isn't calculated, but taken as 0.1 eV. The transitions between bands are smeared by 0.1 eV, and their lifetimes, which would smooth peaks and dips, are left out.", "A reflectance is a flat surface's at normal incidence, and the colour is that of its mirror reflection in daylight. They and ε are means over polarisations. The film is free-standing and has that mean ε, and the sunlight is AM1.5G. The sphere is far smaller than the wavelength, and a value for a range is a mean over photon energy. The dip is the lowest clear local minimum from 390 to 750 nm, and its place is only rough.", "The lowest plasmon is taken as the first energy at which ε₁ rises through zero with an ε₂ under 2, or under 5 if that zero is sharp. The strongest peak of energy loss can lie far higher. Over 8 eV ε₁ often grazes zero, so the plasmon can be many eV wide, and another zero could have counted. Its energy hasn't been tested against measurement.", "The remaining notes are on the crystal's structure and ground state.", "r²SCAN puts grey tin, the reference for Sn, about 0.1 eV per atom too far below white tin, the metal (against the real difference in Mehl et al., arXiv:2010.07168). So a metal's formation energy can be about 0.1 eV too high for each Sn atom, as our fit to measured intermetallics also finds, with a wide scatter. That changes its energy above the hull only where elemental Sn is a competing phase."], "structure": {"cell": {"a": 4.838, "b": 4.576, "c": 14.489, "beta": 99.35}, "sites": [["Ca", "1a", 0, 0, 0], ["Ca", "2n", 0.3165, 0.5, 0.6317], ["Zn", "2m", 0.1289, 0, 0.2699], ["Sn", "1e", 0.5, 0.5, 0], ["Sn", "2m", 0.2253, 0, 0.4496], ["Sn", "2m", 0.4152, 0, 0.826], ["Sn", "2n", 0.0865, 0.5, 0.1673]], "relaxed_in": "r²SCAN", "starting_structure": "a calculated one from the Alexandria database"}, "values": {"unscreened_plasma_energy_of_free_electrons_eV": 3.93, "least_unscreened_plasma_energy_over_polarisations_eV": 2.25, "polarisation_of_plasmon_and_onset": "in the direction in which the crystal conducts best", "lowest_plasmon_eV": 12.65, "interband_onset_eV": null, "reflectance_percent": {"450 nm": 60, "550 nm": 60, "633 nm": 67, "650 nm": 67}, "permittivity_at_633_nm": {"ε1": -9.1, "ε2": 20}, "dip_in_reflectance": {"wavelength_nm": 530, "reflectance_percent": 59}, "interband_ε2": {"0.5 eV": 109, "0.75 eV": 56, "1 eV": 49, "1.25 eV": 36, "1.5 eV": 27, "2 eV": 19, "3 eV": 15, "5 eV": 5.1}, "plasmonic_quality_−ε1/ε2_at_633_nm": 0.45, "colour_CIELAB": {"L*": 83, "a*": 3, "b*": 2, "C*": 4}, "sunlight_absorbed_by_an_opaque_piece_percent": 31, "daylight_through_a_10_nm_film_percent": 22, "width_of_hyperbolic_range_eV": 0.0, "absorption_of_a_small_sphere_in_water_um2_per_um3": {"400 to 700 nm": 14, "700 to 1350 nm": 3.3}, "mean_interband_ε2_from_800_to_2500_nm": 50}, "ground_state": {"method": "r²SCAN", "program": "dft", "energy_above_hull_meV_per_atom": 121, "magnetic_order": "none"}, "notes_on_the_results": {"notes": ["The free electrons' plasma energy is 3.93 eV (5.3 along a, 3.7 along b and 2.2 perpendicular to the ab plane). The plasmon is given for light polarised in the direction in which the crystal conducts best. With the transitions between bands, the lowest plasmon lies at 12.65 eV, where that polarisation's ε₁ rises through zero and ε₂, with the free electrons' part, is 0.22.", "For light polarised in the direction in which the crystal conducts best, the ε₂ of the transitions between bands is already over 1 at 0.3 eV, the lowest energy that is looked at, so no onset is given. A clear window, in which it stays under 1 just above the plasmon, is looked for only where the plasmon lies under 5 eV.", "At 633 nm, by axis, ε is −16 + 14i along a, −9.0 + 16i along b and −2.1 + 30i perpendicular to the ab plane. Depending on the polarisation, the reflectance runs from 61 to 75%, a contrast of 14 points.", "The absorption of a small sphere of it in water has no strong, clear peak between 0.5 and 5 eV, but rises to 93 μm² per μm³ by 5 eV. The sphere's plasmon needs ε₁ near −3.5 and a small ε₂.", "From 0.39 eV to 1.72 eV, ε₁ is negative for one polarisation and positive for another. But to count as hyperbolic it has to be larger in size than ε₂ in both, and no such range is 0.05 eV wide. Within that stretch it comes nearest at 0.68 eV, where ε is −116 + 92i along a and 28 + 46i perpendicular to the ab plane."]}, "run_times": {"this_property": ["r²SCAN single point with independent-particle optics (12 atoms, 196 k-points, 98-point k-mesh for the optics, 181 bands, k·p interpolation between the k-points): 46 s on 16 vCPUs (Intel Xeon)."]}}